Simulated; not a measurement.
{"formula": "ZnTe", "space_group": "P6_3mc", "property": "point defect", "of": {"defect": "I on Te's site", "site": ["Te", "2b", "1/3", "2/3", 0.8438]}, "method": {"name": "r²SCAN+rVV10 supercell at one k-point, searched from several starting structures in PBEsol, corrected for its size, and set against HSE06's band edges", "program": "VASP 6.6.1, with our DFT code for the band edges and the permittivity, and pydefect 0.10.1 for the correction"}, "notes": ["Charges from +1 to −1 were calculated, in a supercell of 112 atoms whose images lie 11.4 Å apart. There, at one mean-value k-point, away from Γ, VASP relaxed 13 defect structures with PBEsol, and then, with r²SCAN+rVV10, the best at each charge that the defect held. A relaxation stops, often at its first step in the second functional, once it is predicted to gain under 4 meV more in the first or 8 meV in the second, and that gain is counted. One that runs out of steps may have up to 50 meV left. The size correction (after Kumagai and Oba) uses a static permittivity of 10.2 to 10.3 by axis. Of three sites it is on the one that is lowest at a charge of +1, by 0.02 and 0.03 eV in PBEsol. Its other charges were started only there, and on another site its levels may differ. Of the four sites that Te has, only three were calculated.", "The remaining notes are on the crystal's structure and ground state.", "A crystal with this formula and space group has been made, but this one began from another, predicted structure, and needn't have the same arrangement of atoms.", "The gap in r²SCAN+rVV10 is typically 20 to 30% too narrow, by our tests.", "With spin–orbit coupling a gap in r²SCAN+rVV10 is usually too narrow, so it needn't be nearer the real one than the gap without."], "caution": "Some of these results are doubtful; see the notes after them.", "structure": {"cell": {"a": 4.297, "c": 28.127}, "sites": [["Zn", "2a", 0, 0, 0], ["Zn", "2b", "1/3", "2/3", 0.1248], ["Zn", "2b", "1/3", "2/3", 0.3752], ["Zn", "2b", "1/3", "2/3", 0.7499], ["Te", "2a", 0, 0, 0.0936], ["Te", "2b", "1/3", "2/3", 0.2184], ["Te", "2b", "1/3", "2/3", 0.4687], ["Te", "2b", "1/3", "2/3", 0.8438]], "relaxed_in": "r²SCAN+rVV10", "starting_structure": "a guess, made by putting other elements into another crystal's structure, and relaxing or resizing it with learned potentials"}, "values": {"host_band_gap_eV": 2.33, "stable_charges": [1, -1], "further_charges_may_be_stable": true, "transition_levels": [{"charges": "+1/-1", "above_valence_band_eV": 2.24, "below_conduction_band_eV": 0.08}], "formation_energy_with_fermi_level_at_valence_band_top_eV": {"+1": -0.42, "-1": 4.07}, "formation_energy_with_fermi_level_in_mid_gap_eV": 0.75, "growth_for_these_energies": {"favours_the_defect": "most", "chemical_potentials_from_elements_at_0_K_eV": {"I": -1.06, "Te": -1.06}, "in_equilibrium_with": ["I₂ gas at 1000 K and 1 bar", "elemental Zn"]}}, "ground_state": {"method": "r²SCAN+rVV10", "program": "our DFT code", "energy_above_hull_meV_per_atom": 0, "magnetic_order": "none"}, "notes_on_the_results": {"notes": ["Aligned by the mean electrostatic potential, HSE06's valence-band top lies 0.26 eV below r²SCAN+rVV10's, and its conduction-band bottom 0.22 eV above r²SCAN+rVV10's, whose gap is 1.85 eV with the supercell's settings. These values leave out spin–orbit coupling, which narrows the ground state's gap by 0.27 eV. Unless it is said below, a deep level stays put while those edges move, so its depth changes by that edge's shift.", "The level (+1/−1) takes more than one electron at once, but there the charge 0 lies 0.07 eV higher by a hydrogen-like estimate, so near that a negative U isn't shown.", "At a charge of +1, it has 4 Zn at 2.84 to 2.88 Å, where Te had 4 Zn at 2.64 Å. At a charge of −1, it has 3 Zn at 2.74 to 2.78 Å, where Te had 4 Zn at 2.64 Å (of which 1 Zn is now 4.59 Å away), and one Zn atom has moved 2.0 Å away from the defect's site.", "At a charge of −1 the extra electrons spread widely from each of the search's usual starting structures that settled in PBEsol, whose conduction band lies too low. So four distorted starting structures were relaxed again at a k-point where that band lies 0.15 eV higher. The lowest structure that kept those electrons localised was relaxed in r²SCAN+rVV10 at the usual k-point, and kept them there too.", "I₂ is taken as no richer than at 1000 K and 1 bar, and all else is at 0 K. With the Fermi level less than 0.42 eV above the valence-band top its energy is below zero, so it would form until it had pushed the Fermi level back.", "The level (+1/−1) lies so near the conduction-band bottom that the charge −1 may not be stable. Only the nearest neighbours are listed, so longer bonds may be left out.", "Another form of this crystal is 1 meV per atom lower, so this one may be unstable to a distortion that this supercell can't hold."], "on_the_method": {"known_error": "Twenty donors' levels were 0.15 eV from measured ones on average, but the seven deeper than 0.1 eV were 0.4 off and the worst 1.4; formation energies were 0.5 eV off for Schottky and Frenkel pairs, nearly all in halides, and a like calculation of neutral oxygen vacancies was 0.8 eV off."}}, "run_times": {"this_property": ["Our DFT code, r²SCAN single point, 2 runs (16 atoms): 14 s (27 k-points) and 42 s (162 k-points) on 4 vCPUs (AMD EPYC).", "Our DFT code, r²SCAN single point with band energies (16 atoms, 27 k-points, bands at 32 k-points): 18 s on 16 vCPUs (AMD EPYC).", "Our DFT code, r²SCAN single point with band energies (16 atoms, 27 k-points, bands at 3 k-points): 12 s on 4 vCPUs (AMD EPYC).", "Our DFT code, HSE06 single point with band energies (16 atoms, 27 k-points, bands at 1 k-point): 2.3 min on 16 vCPUs (Intel Xeon).", "Our DFT code, r²SCAN single point with band energies (16 atoms, 49 k-points, bands at 4 k-points): 15 s on 4 vCPUs (Intel Xeon).", "Our DFT code, r²SCAN DFPT Γ-point phonons, permittivity and Born charges with their ground state (16 atoms, 49 k-points, 200-point k-mesh for the density and further k-points of its own for the field's response): 2.6 min on 16 vCPUs (Intel Xeon).", "pydefect, finite-size charge corrections, 19 runs: 2 to 9 s each on 4 vCPUs (AMD EPYC), summing to 64 s.", "Its runs, timed or not, include those on the perfect crystal, and any on an element, but not those behind its hull of competing phases."]}}